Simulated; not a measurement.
{"formula": "PuNBr", "space_group": "P4/nmm", "property": "effective masses", "method": {"name": "r²SCAN+rVV10 without spin–orbit coupling or phonons, as the bare bands' conductivity masses, averaged over each edge's carriers at 300 K", "program": "The DFT code and BoltzTraP2 26.3.1"}, "notes": ["A carrier's mass is the harmonic mean over directions.", "The distance to the next band is the least at one k-point, among the states within 0.1 eV of the edge.", "The masses are averaged over magnetic domains.", "A density-of-states mass is that of one band with both spins which would hold as many carriers.", "The moments are held in their order, which a real crystal may have lost at 300 K. Another order, even of nearly the same energy, can halve or double a heavy mass.", "Values are capped at 50 mₑ. A heavier mass is only rough, and the interpolation's noise can make it far too light.", "The calculated cell is nearly 4 copies of a smaller one. That folds the bands, so the next band can be the same one, brought from another wavevector.", "In reality an actinide's 5f bands are much changed by spin–orbit coupling and by correlation, which are left out, so the figures for any edge that is made of them are only a rough guide.", "The remaining notes are on the crystal's structure and ground state.", "A partly filled 5f shell has several states in r²SCAN, and a calculation can end in one that is up to 0.1 eV per atom above the lowest, with another gap and another ranking of the magnetic orders.", "r²SCAN puts the filled 5f levels of plutonium too high and the empty ones too low, so the real gap may be much wider than r²SCAN's, as it was by 1.5 to 2 eV in our tests of three dioxides.", "The ground state's two gaps alone don't show whether spin–orbit coupling has inverted the bands.", "r²SCAN+rVV10 can choose the wrong magnetic order, or give one to a crystal that really has none."], "caution": "Some of these results are doubtful; see the notes after them.", "values": {"electron_mass_mₑ": 3.5, "electron_masses_by_direction_mₑ": {"in the ab plane": 2.4, "along c": "over 50"}, "electron_density_of_states_mass_mₑ": 2.5, "effective_density_of_conduction_states_at_300_K_per_cm3": 1e+20, "distance_to_the_next_conduction_band_of_its_spin_eV": 0.01, "distance_to_the_conduction_bottom_of_the_other_spin_eV": 1.21, "hole_mass_mₑ": 5.0, "hole_masses_by_direction_mₑ": {"in the ab plane": 3.6, "along c": 20}, "hole_density_of_states_mass_mₑ": 3.8, "effective_density_of_valence_states_at_300_K_per_cm3": 1.8e+20, "distance_to_the_next_valence_band_of_its_spin_eV": 0.0, "distance_to_the_valence_top_of_the_other_spin_eV": 1.33}, "structure": {"origin_choice": 2, "cell": {"a": 3.886, "c": 7.967}, "sites": [["Pu", "2c", 0.25, 0.25, 0.1424], ["N", "2a", 0.75, 0.25, 0], ["Br", "2c", 0.25, 0.25, 0.6537]], "relaxed_in": "r²SCAN+rVV10", "starting_structure": "a calculated one from the Alexandria database"}, "ground_state": {"method": "r²SCAN+rVV10", "program": "dft", "energy_above_hull_meV_per_atom": 0, "magnetic_order": "ferromagnetic"}, "notes_on_the_results": {"notes": ["Spin–orbit coupling, which is left out, takes much of r²SCAN+rVV10's gap, so the real masses may be far from these, and even several times lighter.", "Electrons: 2.35 mₑ in the ab plane and 61 along c, with a harmonic mean of 3.46. Their density-of-states mass, that of one band with both spins which would hold as many carriers as all their valleys do, is 2.55 mₑ. At the edge's own wavevector, the next band of its spin lies 0.14 eV higher. Among the states within 0.1 eV of the edge, that vertical distance falls to about 0.01 eV. The other spin's edge lies about 1.21 eV higher.", "The gap of these bands, 0.12 eV, is well under HSE06's, 1.06, so their edges may be other states than the real ones, or have other shapes.", "The remaining notes are on the crystal's structure and ground state.", "The ground state's moments on plutonium are the spins alone, without the orbital moments that spin–orbit coupling brings. The real moments on plutonium, and their order, may be quite different, or they may vanish.", "A distortion to a lower symmetry strains the crystal by up to 0.5% and shifts atoms by up to 0.02 Å, which is averaged out in the structure that is given."], "on_the_method": {"known_error": "We have no test on magnets or on bands as narrow as its electrons' and holes', whose masses depend strongly on the functional, and whose real carriers often hop as small polarons."}}, "run_times": {"this_property": ["r²SCAN+rVV10 single point with band energies, 10 runs (24 atoms, 256 k-points, spin-polarised): from 5.8 min to 13 min (both of those: bands at 160 k-points) on 32 vCPUs, summing to 83 min.", "BoltzTraP2, band interpolation and Boltzmann transport (24 atoms, 22 bands, 428 irreducible k-points): 15 s on 4 vCPUs (Intel Xeon).", "Together these used 44 vCPU-hours."]}}